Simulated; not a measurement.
{"formula": "V2CS", "space_group": "P6_3/mmc", "property": "magnetic ground state among collinear orders", "method": {"name": "r²SCAN", "program": "dft", "known_error": "On metals of V to Ni other than oxides and halides in our tests, it told rightly whether a magnet has a net moment or is an antiferromagnet in 82 of 96, made strong magnets' net moments 14% too large on average, and gave moments to 13 of 22 that have no magnetic order. Its competing phases and elements may have used any of our builds. Put on one zero, their energies agreed within 0.13 meV per atom in nine of ten, but about one magnetic run in fifty ended in another state."}, "notes": ["The moments are spins alone, and a site's is that within a sphere whose radius is about 0.4 of its atom's shortest bond.", "Plain r²SCAN's moments in the antiferromagnetic metals that we tested were about right where the measured ones are large, but 1 to 2 μB too high where those are about 2 μB or less. Plain r²SCAN also gives moments, small or large, to many metals that have no magnetic order."], "caution": "Some of these results are doubtful; see the notes after them.", "structure": {"cell": {"a": 3.13, "c": 10.642}, "sites": [["V", "4f", "1/3", "2/3", 0.5934], ["C", "2a", 0, 0, 0], ["S", "2c", "1/3", "2/3", 0.25]], "relaxed_in": "r²SCAN", "starting_structure": "a calculated one, made by putting other elements into a structure from the Materials Project or the Crystallography Open Database and relaxing it with the learned potential PET-OMat"}, "values": {"magnetic_order": "antiferromagnetic", "kind_of_order_is_decided_in_this_method": false, "net_moment_μB_per_formula_unit": 0.0, "site_moments_μB": {"V": [0.4, -0.4]}, "list_of_orders": [{"order": "spins opposed in all of the V–V pairs at 2.68 Å, none at 3.33 Å, none at 4.57 Å and all at 5.61 Å (0.2 μB on V)", "energy_meV_per_magnetic_atom": -0.7}, {"order": "spins opposed in all of the V–V pairs at 2.68 Å (0.3 μB on only half of the V)", "energy_meV_per_magnetic_atom": -0.4}, {"order": "the ground state's order (spins opposed in all of the V–V pairs at 2.68 Å, all at 3.33 Å, all at 4.57 Å and none at 5.61 Å)", "energy_meV_per_magnetic_atom": -0.4}, {"order": "no moments", "energy_meV_per_magnetic_atom": 0}]}, "ground_state": {"method": "r²SCAN", "program": "dft", "energy_above_hull_meV_per_atom": 116}, "notes_on_the_results": {"notes": ["By their coarse meshes of k-points, the list's energies can be several meV off.", "The magnetic order is undecided, since the lowest states are too close to rank with confidence. The values are for one of them. Spins are opposed in all of the V–V pairs at 2.69 Å and in none at 3.13 Å. The spins form alternating (001) layers, 2.0 to 3.3 Å apart. DFT often gives a metal weak moments that the real one lacks, so this one's may not be real.", "This is the lowest state found from 11 collinear starts. The list's distances and energies, per V, are from rougher runs with fewer k-points, on the structure relaxed from parallel spins. With the two compared states relaxed and with the full k-points, this state lies 1.2 meV per V below the state without moments. The order that is lowest in the list has no final run to set against this one, so the pattern of the opposed spins is in doubt."]}}